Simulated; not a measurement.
{"formula": "Ca4Al6WO16", "space_group": "I-43m", "property": "the elastic constants, and the bulk, shear and Young's moduli", "method": {"name": "small strains, starting from the crystal as relaxed in vdW-DF2", "program": "VASP 6.6.1", "run_in": "vdW-DF2", "as_run": ["VASP strained the relaxed crystal, in vdW-DF2."], "in_general": "The cell is strained slightly along each independent direction, its atoms are relaxed, and the elastic constants are read from the stresses, in the ground state's own method and magnetic order. The moduli are Hill's means for a dense polycrystal at 0 K. They say how a perfect crystal gives at first, and nothing of when it yields or breaks. Our DFT code, VASP or ABINIT gives the forces and stresses, and our own scripts fit the constants to them. Outside our DFT code they also relax the atoms, and they correct VASP's stress for its cutoff."}, "notes": ["VASP strained the relaxed crystal, in vdW-DF2."], "structure": {"cell": {"a": 9.507}, "sites": [["Ca", "8c", 0.2498, 0.2498, 0.2498], ["Al", "12d", 0.25, 0.5, 0], ["W", "2a", 0, 0, 0], ["O", "8c", 0.1099, 0.1099, 0.1099], ["O", "24g", 0.1525, 0.1525, 0.5457]], "relaxed_in": "vdW-DF2", "starting_structure": "a calculated one from the Materials Project"}, "values": {"bulk_modulus_in_GPa": 81, "shear_modulus_in_GPa": 35, "Young's_modulus_in_GPa": 91}, "notes_on_the_results": {"notes": ["Elastic constants in GPa (atoms relaxed under strains of about 1%): C₁₁ = 106, C₁₂ = 68.0, C₄₄ = 51.7.", "A polycrystal, by Hill's mean: bulk modulus 80.7 GPa, shear modulus 34.6 GPa, Young's modulus 90.8 GPa, Poisson's ratio 0.31."]}, "run_times": {"this_calculation": ["The learned potential PET-OMat, finite-difference Hessian to precondition DFT's relaxation, 3 runs (27 atoms): 10 to 14 s each on 4 vCPUs (AMD EPYC), summing to 37 s.", "VASP, vdW-DF2 relaxation in a fixed cell for the elastic constants, 3 runs (27 atoms, 4×4×4 k-mesh): from 3.1 min (2 steps) to 11 min (4 steps) on 32 vCPUs (AMD EPYC), summing to 23 min.", "Together these used 12 vCPU-hours."]}}